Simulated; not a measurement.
{"formula": "LuPdAs", "space_group": "P-62m", "property": "plasma frequency and Fermi velocity", "method": {"name": "r²SCAN", "program": "The DFT code and BoltzTraP2 26.3.1", "known_error": "In our tests on 28 metals, its plasma frequencies missed the measured ones by 13% in the median and were mostly too high, most of all in the magnets Fe and FeSn, at 1.7 and 2.6 times the measured."}, "notes": ["BoltzTraP2 interpolated the bands from 1680 irreducible k-points. The sums over the Fermi surface are at 300 K, without spin–orbit coupling. The plasma frequency is Drude's, unscreened. All electrons are taken to have one mean free path λ, which isn't calculated. Correlations that make electrons heavier are left out."], "caution": "Some of these results are doubtful; see the notes after them.", "structure": {"cell": {"a": 6.979, "c": 3.921}, "sites": [["Lu", "3f", 0.4028, 0, 0], ["Pd", "3g", 0.7333, 0, 0.5], ["As", "1a", 0, 0, 0], ["As", "2d", "1/3", "2/3", 0.5]], "relaxed_in": "r²SCAN", "starting_structure": "a calculated one from the Open Quantum Materials Database"}, "values": {"plasma_frequency_eV": 1.38, "rms_fermi_velocity_1e5_m_per_s": 3.72, "resistivity_times_mean_free_path_1e-16_ohm_m2": 103, "lowest_plasma_frequency_eV": 1.11, "highest_plasma_frequency_eV": 1.8, "resistivity_times_mean_free_path_along_best_axis_1e-16_ohm_m2": 62.5, "resistivity_times_mean_free_path_along_worst_axis_1e-16_ohm_m2": 152}, "ground_state": {"method": "r²SCAN", "program": "dft", "energy_above_hull_meV_per_atom": 27, "magnetic_order": "none"}, "notes_on_the_results": {"notes": ["The plasma frequency is 1.11 eV in the ab plane and 1.80 along c, with a root mean square of 1.38. On their own k-mesh, these sums have 0.097 states per eV and atom at the Fermi level.", "The resistivity times λ is 152 × 10⁻¹⁶ Ω m² in the ab plane and 62.5 along c, with a harmonic mean of 103.", "In this method it has few carriers, whose number rests on a slight overlap of the bands, so these figures are only rough.", "The remaining notes are on the crystal's structure and ground state.", "Another structure of this formula, one built by analogy with a form of TmPdAs, in space group Pnma, lies 12 meV per atom below the crystal."]}, "run_times": {"this_property": ["r²SCAN single point with band energies, 2 runs (9 atoms, 360 k-points): 35 s (bands at 56 k-points) and 51 s (bands at 126 k-points) on 4 vCPUs (AMD EPYC).", "r²SCAN single point with band energies, 8 runs (9 atoms, 360 k-points): from 18 s (bands at 252 k-points) to 48 s (bands at 840 k-points) on 16 vCPUs (AMD EPYC), summing to 4.0 min.", "BoltzTraP2, band interpolation and Boltzmann transport, 5 runs (9 atoms, 3 bands): from 3 s (56 irreducible k-points) to 27 s (1,680 irreducible k-points) on 4 vCPUs (AMD EPYC), summing to 42 s.", "Together these used 73 vCPU-minutes."]}}